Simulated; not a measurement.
{"formula": "C5H6OS", "space_group": "P2_1/c", "property": "relaxed structure and formation energy", "method": {"name": "r²SCAN+rVV10", "program": "dft", "known_error": "On molecular and organic crystals with hydrogen in our tests, none with a Hubbard U, it put 14 formation energies 0.1 eV per atom below their measured enthalpies, and made volumes 5% too small, on average. Its competing phases and elements may have used any of our builds. Put on one zero, their energies agreed within 0.13 meV per atom in nine of ten, but about one magnetic run in fifty ended in another state."}, "notes": ["The hull is built from a list of measured and predicted phases of these elements, in the same method. Most of those were relaxed by a learned potential and then loosely by DFT, which in a few left the potential's cell as it was.", "The formation energy leaves out zero-point energy, which matters with so much hydrogen.", "The cohesive energy is relative to free atoms, and not to free molecules.", "An organic compound can lie far above the hull and still keep, since its bonds change only over high barriers.", "The groups are judged by their atoms' distances, and leave out bonds to metals.", "A label such as C1 counts that element's sites, in the structure's order.", "The formation energy is relative to graphite, H₂ molecules, O₂ molecules and orthorhombic S₈.", "In a crystal of molecules, the gap in r²SCAN+rVV10 was typically 35 to 45% narrower than by G₀W₀ in our tests."], "values": {"formation_energy_eV_per_atom": -0.108, "energy_above_hull_meV_per_atom": 238, "cohesive_energy_eV_per_atom": 4.61, "band_gap_eV": 3.74, "gap_is_direct": false, "least_direct_gap_eV": 3.76, "density_g_per_cm3": 1.45, "volume_Å3_per_atom": 10.06, "magnetic_order": "none", "covalent_groups_of_non_metals_per_formula_unit": {"C5H6OS": 1}, "dimensions_of_bonding": 0, "is_polar": false, "nearest_neighbours_Å": {"C–H": 1.08, "C–O": 1.34, "C–S": 1.72}, "neighbours": {"C1 and C3": "1 H at 1.08 Å and 2 C at 1.36 to 1.42 Å (C–C–C 111 to 114°)", "C2": "1 H at 1.08 Å, 1 C at 1.36 Å and 1 S at 1.72 Å (C–C–S 111°)", "C4": "1 O at 1.34 Å, 1 C at 1.37 Å (O–C–C 131°) and 1 S at 1.73 Å", "C5": "3 H at 1.09 Å and 1 O at 1.43 Å", "H1, H2, H3, H4, H5 and H6": "1 C at 1.08 to 1.09 Å", "O": "2 C at 1.34 and 1.43 Å (114° apart)", "S": "2 C at 1.72 and 1.73 Å (91° apart)"}, "lowest_mixture_of_other_formulas": [{"formula": "CH4", "space_group": "I-43m", "share_of_atoms": 0.385, "formation_energy_eV_per_atom": -0.258, "structure_is_from": "the Materials Project"}, {"formula": "C", "share_of_atoms": 0.308}, {"formula": "H2O", "space_group": "R-3", "share_of_atoms": 0.231, "formation_energy_eV_per_atom": -1.067, "structure_is_from": "the Materials Project"}, {"formula": "S", "share_of_atoms": 0.077}], "energy_above_that_mixture_meV_per_atom": 238}, "structure": {"cell": {"a": 10.909, "b": 7.435, "c": 6.706, "beta": 105.86}, "sites": [["C", "4e", 0.086, -0.0029, 0.3036], ["C", "4e", 0.1363, 0.1185, 0.1951], ["C", "4e", 0.1763, 0.572, 0.9827], ["C", "4e", 0.295, 0.0007, 0.5053], ["C", "4e", 0.3974, 0.6468, 0.3118], ["H", "4e", -0.0133, 0.5419, 0.7586], ["H", "4e", 0.0901, 0.1921, 0.056], ["H", "4e", 0.1546, 0.6704, 0.087], ["H", "4e", 0.331, 0.5924, 0.3927], ["H", "4e", 0.3656, 0.7201, 0.75], ["H", "4e", 0.4929, 0.6559, 0.4161], ["O", "4e", 0.4061, 0.5282, 0.1483], ["S", "4e", 0.2964, 0.152, 0.3094]], "relaxed_in": "r²SCAN+rVV10", "before_relaxation": {"source": "a measured one from the Crystallography Open Database", "space_group": "P2_1/c", "cell": {"a": 11.111, "b": 7.54, "c": 6.848, "beta": 106.01}, "sites": [["C", "4e", 0.0891, 0.0015, 0.2999], ["C", "4e", 0.1416, 0.1193, 0.1988], ["C", "4e", 0.1743, 0.5712, 0.98], ["C", "4e", 0.2933, 0.001, 0.5034], ["C", "4e", 0.3936, 0.6463, 0.3052], ["H", "4e", 0.003, 0.521, 0.748], ["H", "4e", 0.107, 0.177, 0.074], ["H", "4e", 0.155, 0.652, 0.066], ["H", "4e", 0.33, 0.59, 0.381], ["H", "4e", 0.369, 0.742, 0.742], ["H", "4e", 0.474, 0.651, 0.384], ["O", "4e", 0.4027, 0.528, 0.146], ["S", "4e", 0.2981, 0.1492, 0.314]]}}, "measured": ["Measured at 100 K: a = 11.111 Å, b = 7.540 Å, c = 6.848 Å and β = 106.01° (Blake et al., Acta Crystallographica B, 1999; COD 2105584). The relaxed volume is 5.1% smaller. In the measured cell, the relaxed fractional coordinates put every atom but H within 0.06 Å of its measured place, and every H within 0.27 Å. A measured place of H is often rough, above all where it was found with X-rays, which hardly see H and put it too near the atom that it is bonded to."], "notes_on_the_results": {"notes": ["DFT reaches this structure both by itself and after a learned potential has taken the relaxation's first steps. No distortion of lower symmetry was looked for, except any that an order of spins or orbitals brings, so the crystal may be unstable against one.", "Its volume ends 5% smaller than in the measured structure from which it began. The calculation leaves out thermal and zero-point expansion.", "The strongest bonds, judged by their lengths, form separate C₅H₆OS groups, and the shortest contact between those is H–H at 2.33 Å. Between atoms other than H it is O–O at 3.25 Å.", "No other structure of this formula was found to lie lower.", "No moments survive from a start with parallel spins.", "The band gap is indirect, from a point near k = (0.07, 0, −0.28) to Γ. At their nearest, the two edges' k-points lie 0.27 Å⁻¹ apart. The least direct gap lies at Γ. Here k is in the reciprocal axes of the conventional cell."]}, "run_times": {"relaxation_and_ground_state": ["The learned potential PET-MAD, first guess at the structure, which DFT may not use (52 atoms): 24 s on 4 vCPUs (Intel Xeon).", "r²SCAN+rVV10 single point, 2 runs (52 atoms, 24 k-points, spin-polarised): 12 to 18 s each on 16 vCPUs (Intel Xeon).", "r²SCAN+rVV10 relaxation, 3 runs (52 atoms): from 11 s (72 k-points, 2 steps) to 44 s (24 k-points, 15 steps) on 16 vCPUs (Intel Xeon), summing to 74 s.", "r²SCAN+rVV10 single point with band energies, 2 runs (52 atoms, 24 k-points): 8 s (bands at 15 k-points) and 13 s (bands at 37 k-points) on 16 vCPUs (Intel Xeon).", "Together these used 35 vCPU-minutes."]}}